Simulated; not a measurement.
{"formula": "KPuI4", "space_group": "Cmc2_1", "property": "magnetic ground state among collinear orders", "method": {"name": "r²SCAN+U (U = 1 eV on Pu)", "program": "dft", "known_error": "Our tests don't give its error for the magnetic order of a compound of Np or Pu, and it can choose the wrong order, or give one to a crystal that really has none."}, "notes": ["The moments are spins alone, and a site's is that within a sphere whose radius is about 0.4 of its atom's shortest bond.", "A label such as I3 counts that element's sites, in the structure's order.", "The values with spin–orbit coupling rest on a further run, with no atom moved and the spins started along c. All the others leave it out. A small change in an actinide's spin doesn't show that the coupling matters little.", "The moments on plutonium are the spins alone, without the orbital moment, which opposes the spin and is usually as large or larger. The real moments on plutonium, and their order, may be quite different, or they may vanish. With five 5f electrons plutonium's real moment is about 1 μB at most, and with six it is zero, so a larger spin here doesn't mean a larger real moment."], "caution": "Some of these results are doubtful; see the notes after them.", "values": {"magnetic_order": "antiferromagnetic", "kind_of_order_is_decided_in_this_method": true, "net_moment_μB_per_formula_unit": 0.0, "site_moments_μB": {"Pu": [4.9, -4.9], "I3": [0.04, -0.04], "I4": [0.04, -0.04]}, "with_spin_orbit": {"sizes_of_spin_moments_μB": {"Pu": 4.74}}, "without_it_on_the_same_k_points": {"sizes_of_spin_moments_μB": {"Pu": 4.9}}, "list_of_orders": [{"order": "the ground state's order (spins opposed in none of the Pu–Pu pairs at 6.00 Å, all at 6.23 Å and half at 8.84 Å)", "energy_meV_per_magnetic_atom": -2.3}, {"order": "spins opposed in half of the Pu–Pu pairs at 6.00 Å, all at 6.23 Å and half at 8.84 Å", "energy_meV_per_magnetic_atom": -1.1}, {"order": "spins opposed in all of the Pu–Pu pairs at 6.00 Å, all at 6.23 Å and half at 8.84 Å", "energy_meV_per_magnetic_atom": 0.0}, {"order": "parallel spins", "energy_meV_per_magnetic_atom": 0}]}, "structure": {"cell": {"a": 6.231, "b": 22.844, "c": 8.391}, "sites": [["K", "4a", 0, 0.1825, 0], ["Pu", "4a", 0, 0.4062, 0.0867], ["I", "4a", 0, 0.0924, 0.6114], ["I", "4a", 0, 0.2945, 0.2903], ["I", "4a", 0, 0.3364, 0.781], ["I", "4a", 0, 0.4717, 0.4242]], "relaxed_in": "r²SCAN+U (U = 1 eV on Pu)", "starting_structure": "a calculated one from the Alexandria database"}, "ground_state": {"method": "r²SCAN+U", "program": "dft", "energy_above_hull_meV_per_atom": 60}, "notes_on_the_results": {"notes": ["By their coarse meshes of k-points, the list's energies can be several meV off.", "Spins are parallel out to 6.00 Å, and opposed in all of the Pu–Pu pairs at 6.23 Å and in none at 8.39 Å. The spins form (110) layers 1.1 to 4.9 Å apart, two up and two down. The pairs that I bridges at over 140° are Pu–I–Pu at 6.00 Å (144°), all parallel; and Pu–I–Pu at 6.23 Å (172°), all opposed.", "This is the lowest state found from eight collinear starts. The list's distances and energies, per Pu, are from rougher runs with fewer k-points, on the structure relaxed from parallel spins. With the full k-points, and relaxed only where that promised a gain, this state lies 2.4 meV per Pu below parallel spins. Relaxing this order promised next to no gain, so its structure is the one to which the parallel start relaxed. The list leaves out further states, from 0.0 up.", "The electrons with a U may settle in several states, and this is the lowest that a search found in this cell."]}}